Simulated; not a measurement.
{"formula": "K4BeAs2", "space_group": "R-3m", "property": "relaxed structure and formation energy", "method": {"name": "r²SCAN+rVV10", "program": "dft", "known_error": "On compounds with a large volume per atom in our tests, it missed measured formation enthalpies by 0.06 eV per atom and volumes by 1.7% on average. Its competing phases and elements may have used one too. Put on one zero, their energies agreed within 0.13 meV per atom in nine of ten, but about one magnetic run in fifty ended in another state."}, "notes": ["A learned potential took the relaxation's first steps, and DFT finished it. No distortion of lower symmetry was looked for, except any that an order of spins or orbitals brings, so the crystal may be unstable against one.", "The hull is built from a list of measured and predicted phases of these elements, in the same method. Most of those were relaxed by a learned potential and then loosely by DFT, which in a few left the potential's cell as it was.", "A label such as K1 counts that element's sites, in the structure's order.", "The formation energy is relative to bcc K, hcp Be and grey As.", "Our list of phases has no other structure of this formula, so none was compared.", "The gap in r²SCAN+rVV10 is typically 20 to 30% too narrow, by our tests."], "values": {"formation_energy_eV_per_atom": -0.552, "energy_above_hull_meV_per_atom": 0, "cohesive_energy_eV_per_atom": 2.51, "band_gap_eV": 1.31, "gap_is_direct": false, "least_direct_gap_eV": 1.33, "density_g_per_cm3": 2.22, "volume_Å3_per_atom": 33.65, "magnetic_order": "none", "dimensions_of_bonding": 3, "is_polar": false, "nearest_neighbours_Å": {"Be–As": 2.07, "K–As": 3.3}, "neighbours": {"K1": "4 As (1 at 3.30 and 3 at 3.45 Å) [KAs₄ tetrahedron]", "K2": "3 As at 3.40 Å [KAs₃, with angles of 112°]", "Be": "2 As at 2.07 Å (180° apart)", "As": "1 Be at 2.07 Å and 7 K (1 at 3.30, 3 at 3.40 and 3 at 3.45 Å) [AsBeK₇ cube]"}, "shortest_distances_of_other_pairs_Å": {"K–Be": 3.43, "K–K": 3.88}, "lowest_mixture_of_other_formulas": [{"formula": "K3As", "space_group": "P6_3/mmc", "share_of_atoms": 0.571, "formation_energy_eV_per_atom": -0.468, "structure_is_from": "the Materials Project"}, {"formula": "KBeAs", "space_group": "Pnma", "share_of_atoms": 0.429, "formation_energy_eV_per_atom": -0.553, "structure_is_from": "OQMD"}], "energy_above_that_mixture_meV_per_atom": -48}, "measured": ["Measured at an unlisted temperature: a = 5.681 Å and c = 25.800 Å (Somer et al., Zeitschrift für Kristallographie 192, 265, 1990; COD 8104384). The relaxed volume is 2.0% smaller. In the measured cell, the relaxed fractional coordinates put every atom within 0.02 Å of its measured place.", "Measured: volume 34.33 Å³/atom (diffraction)."], "structure": {"cell": {"a": 5.631, "c": 25.733}, "sites": [["K", "6c", 0, 0, 0.2085], ["K", "6c", 0, 0, 0.3756], ["Be", "3a", 0, 0, 0], ["As", "6c", 0, 0, 0.0803]], "relaxed_in": "r²SCAN+rVV10", "before_relaxation": {"source": "a measured one from the Crystallography Open Database", "space_group": "R-3m", "cell": {"a": 5.681, "c": 25.8}, "sites": [["K", "6c", 0, 0, 0.2083], ["K", "6c", 0, 0, 0.3761], ["Be", "3a", 0, 0, 0], ["As", "6c", 0, 0, 0.0798]]}}, "notes_on_the_results": {"notes": ["The relaxed crystal is itself among the listed phases, one from the Materials Project, and the Materials Project or the COD lists a sample in its space group.", "No moments survive from a start with parallel spins.", "The band gap is indirect, from the zone-boundary point k = (0, 0.5, 1) to Γ. The least direct gap lies at Γ. Here k is in the reciprocal axes of the conventional cell."]}, "run_times": {"relaxation_and_ground_state": ["r²SCAN+rVV10 single point, 2 runs (7 atoms): 6 s (196 k-points) and 9 s (49 k-points, spin-polarised) on 4 vCPUs (AMD EPYC).", "r²SCAN+rVV10 relaxation (7 atoms, 49 k-points, 4 steps): 6 s on 4 vCPUs (AMD EPYC).", "r²SCAN+rVV10 single point with band energies, 2 runs (7 atoms, 49 k-points): 7 s (bands at 36 k-points) and 7 s (bands at 20 k-points) on 4 vCPUs (AMD EPYC).", "Together these used 2.3 vCPU-minutes."]}}